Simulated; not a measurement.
{"formula": "Ga4SnS7", "space_group": "Pc", "property": "relaxed structure and ground state", "method": {"name": "vdW-DF2", "program": "VASP 6.6.1", "in_general": "The crystal is relaxed with density functional theory in VASP, a plane-wave PAW code, using vdW-DF2, a nonlocal van der Waals functional, with spin. DFT starts from a learned potential's guess (PET-MAD or PET-OMat) where that lies near the starting structure, and from the starting structure too where the guess goes far. A few collinear magnetic orders are tried wherever a moment survives, and the relaxation keeps the starting symmetry unless such an order lowers it. All this is at 0 K, for perfectly ordered crystals, without zero-point energy, spin–orbit coupling or a Hubbard U. VASP gives the energies, forces and stresses, and our own optimiser moves the atoms and the cell, with the stress corrected for the finite cutoff."}, "structure": {"cell": {"a": 7.558, "b": 6.6, "c": 12.91, "beta": 106.31}, "sites": [["Ga", "2a", 0, 0.0621, 0], ["Ga", "2a", 0.252, 0.4253, 0.5091], ["Ga", "2a", 0.3722, 0.2466, 0.2428], ["Ga", "2a", 0.5069, 0.0739, 0.0008], ["Sn", "2a", 0.8484, 0.3726, 0.203], ["S", "2a", 0.0925, 0.068, 0.1919], ["S", "2a", 0.2166, 0.2435, 0.9274], ["S", "2a", 0.3736, 0.4199, 0.6927], ["S", "2a", 0.4805, 0.2636, 0.4369], ["S", "2a", 0.6036, 0.0601, 0.1925], ["S", "2a", 0.7334, 0.2606, 0.9549], ["S", "2a", 0.9635, 0.2739, 0.4411]], "relaxed_in": "vdW-DF2", "starting_structure": "a measured one from the Crystallography Open Database", "before_relaxation": {"space_group": "Pc", "cell": {"a": 7.269, "b": 6.361, "c": 12.408, "beta": 106.56}, "sites": [["Ga", "2a", 0, 0.0627, 0], ["Ga", "2a", 0.2514, 0.4225, 0.5097], ["Ga", "2a", 0.3738, 0.2488, 0.2437], ["Ga", "2a", 0.5075, 0.0757, 0.0021], ["Sn", "2a", 0.8498, 0.3801, 0.1976], ["S", "2a", 0.0915, 0.0692, 0.1931], ["S", "2a", 0.2169, 0.2449, 0.9285], ["S", "2a", 0.368, 0.4135, 0.6951], ["S", "2a", 0.4828, 0.2634, 0.4391], ["S", "2a", 0.6094, 0.0647, 0.1948], ["S", "2a", 0.7327, 0.2652, 0.9536], ["S", "2a", 0.9613, 0.2716, 0.4375]]}}, "values": {"volume_Å3_per_atom": 25.75, "density_g_per_cm3": 3.34, "formation_energy_eV_per_atom": -0.702, "band_gap_eV": 1.87, "least_direct_gap_eV": 1.99, "magnetic_order": "none"}, "measured": ["Measured at an unlisted temperature: a = 7.269 Å, b = 6.361 Å, c = 12.408 Å and β = 106.56° (Luo et al., Chemistry of Materials, 2014; COD 4001920). The relaxed volume is 12.4% larger. In the measured cell, the relaxed fractional coordinates put every atom within 0.09 Å of its measured place."], "notes_on_the_results": {"notes": ["Relaxed Ga₄SnS₇: space group Pc, 24 atoms in the primitive cell, 25.75 Å³ per atom, 3.34 g/cm³", "Neighbours: Ga1, Ga2, Ga3 and Ga4 have 4 S at 2.29 to 2.43 Å [GaS₄ tetrahedron, angles 103 to 119°]. Sn has 4 S at 2.75 to 3.16 Å [SnS₄, all to one side, with angles of 77 to 154°]. S1, S5 and S7 have 2 Ga at 2.33 to 2.38 Å (103 to 106° apart) and 1 Sn at 2.75 to 3.02 Å. S2 and S4 have 3 Ga at 2.36 to 2.43 Å. S3 has 2 Ga at 2.29 Å (104° apart). S6 has 2 Ga at 2.32 and 2.34 Å (107° apart) and 1 Sn at 3.16 Å. The shortest Ga–Ga distance is 3.62 Å and Ga–Sn 3.68 Å.", "Formation energy: −0.702 eV per atom, from α-Ga (space group Cmce), grey Sn (space group Fd-3m) and orthorhombic S₈ (space group Fddd).", "Magnetism: no moments survive from a start with parallel spins.", "Band gap (vdW-DF2): 1.87 eV, indirect, from a point near k = (0.33, 0, −0.61) to Γ. The least direct gap is 1.99 eV, at Γ. Here k is in the reciprocal axes of the conventional cell."]}, "run_times": {"this_calculation": ["The learned potential PET-MAD, first guess at the structure, which DFT may not use (24 atoms): 11 s on 4 vCPUs (AMD EPYC).", "VASP, vdW-DF2 single point, 2 runs (24 atoms): 1.7 min (36 k-points) and 1.9 min (12 k-points, spin-polarised, light settings) on 32 vCPUs.", "The learned potential PET-OMat, finite-difference Hessian to precondition DFT's relaxation (24 atoms): 15 s on 4 vCPUs (AMD EPYC).", "VASP, vdW-DF2 relaxation (24 atoms, 12 k-points, 5 steps): 4.8 min on 32 vCPUs (Intel Xeon).", "VASP, vdW-DF2 single point with band energies (24 atoms, 18 k-points, bands at 91 k-points): 6.3 min on 32 vCPUs (Intel Xeon).", "Together these used 7.8 vCPU-hours."]}}